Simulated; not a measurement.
{"formula": "C7H6N2O2S", "space_group": "Pna2_1", "property": "spin–orbit splittings at the band edges", "method": {"name": "r²SCAN with spin–orbit coupling", "program": "dft", "known_error": "In our tests on 11 semiconductors with no atom heavier than tellurium, r²SCAN's split-off energies were typically 5% under the measured ones (in Carrier and Wei, arXiv:cond-mat/0403409), while its gaps are usually too narrow, and its spin splittings have had only one test against measurement (Sakano et al., arXiv:1205.3005)."}, "notes": ["The bands, and so the gap, were made self-consistent with spin–orbit coupling, with no atom moved."], "caution": "The crystal's structure or ground state is in some doubt; see the notes after the results.", "structure": {"cell": {"a": 8.966, "b": 12.33, "c": 7.088}, "sites": [["C", "4a", 0.0183, 0.1885, 0], ["C", "4a", 0.1007, 0.8481, 0.3668], ["C", "4a", 0.1018, 0.8, 0.1888], ["C", "4a", 0.1817, 0.4033, 0.5973], ["C", "4a", 0.1791, 0.4515, 0.7733], ["C", "4a", 0.2121, 0.9245, 0.4051], ["C", "4a", 0.2087, 0.8271, 0.0553], ["H", "4a", 0.0176, 0.7399, 0.156], ["H", "4a", 0.0982, 0.4248, 0.4935], ["H", "4a", 0.0946, 0.5101, 0.8103], ["H", "4a", 0.1595, 0.0789, 0.886], ["H", "4a", 0.2406, 0.1666, 0.0521], ["H", "4a", 0.2059, 0.7889, 0.9177], ["O", "4a", 0.1123, 0.9657, 0.6956], ["O", "4a", 0.1777, 0.5402, 0.1202], ["N", "4a", 0.1485, 0.1414, 0.9786], ["N", "4a", 0.2165, 0.9804, 0.5847], ["S", "4a", 0.0141, 0.7075, 0.6461]], "relaxed_in": "r²SCAN+rVV10", "starting_structure": "a measured one from the Crystallography Open Database"}, "values": {"r²SCAN_gap_without_the_coupling_eV": 1.57, "r²SCAN_gap_with_the_coupling_eV": 1.57, "valence_top_at": "Γ", "conduction_bottom_at": "Γ", "valence_spin_splitting_meV": 0, "valence_spin_splitting_coefficient_α_eV_Å": "under 0.05", "conduction_spin_splitting_meV": 0, "conduction_spin_splitting_coefficient_α_eV_Å": "under 0.05"}, "ground_state": {"method": "r²SCAN+rVV10", "program": "dft", "energy_above_hull_meV_per_atom": 387, "magnetic_order": "none"}, "notes_on_the_results": {"notes": ["Without the coupling, neither edge is a threefold level that lies clear of the other bands, so no split-off energy is given.", "Spins at the valence edge: the band's two branches lie within 1 meV of each other. Near Γ they have no splitting that is linear in k, or one with a coefficient under 0.05 eV Å. The fit gives about 0.023, which is too small to be resolved here.", "Spins at the conduction edge: the band's two branches lie within 1 meV of each other. Near Γ they have no splitting that is linear in k, or one with a coefficient under 0.05 eV Å.", "The remaining notes are on the crystal's structure and ground state.", "Its volume ends 6% smaller than in the measured structure from which it began. The calculation leaves out thermal and zero-point expansion.", "In our tests on crystals of molecules, so narrow a gap in r²SCAN+rVV10 was typically 25 to 40% narrower than HSE06's, which may itself be too narrow."]}, "run_times": {"this_property": ["r²SCAN single point, 2 runs (72 atoms): 9 s (18 k-points) and 19 s (48 k-points) on 16 vCPUs (AMD EPYC).", "r²SCAN single point with band energies, 2 runs (72 atoms, 18 k-points): 29 s (bands at 9 k-points) and 59 s (bands at 44 k-points) on 16 vCPUs (Intel Xeon).", "r²SCAN+SOC single point with band energies (72 atoms, 18 k-points, with a search for the band edges over many further k-points): 3.8 min on 16 vCPUs (AMD EPYC).", "Together these used 91 vCPU-minutes."]}}